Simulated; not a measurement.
{"material": "amorphous SiO₂/largely crystalline HfO₂ with an oxide layer of 75% Be and 25% Th", "family": "dipole layers between amorphous silica and largely crystalline hafnia", "design": {"dopant": "Be", "codopant": "Th", "share": 25}, "added_cations_1e14_per_cm2": {"Be": 5.44, "Th": 1.81}, "method": "Learned potentials made this structure. NEP89 quenched the two films, and PET-MAD relaxed them, and then, with every mass set to 25 u, melted the middle of the stack at 5000 K, held it at 3200 K for 4.5 ps, cooled it to 1400 K in 9 ps and then to 100 K, and relaxed it. r²SCAN at 500 eV (PAW, Γ point, dipole correction) then relaxed it for up to 12 steps, towards 0.12 eV/Å. Atoms tagged 0 stayed where the potentials put them, and those tagged 2 moved as one body. The undoped stacks' and crystalline oxides' values were calculated beforehand in the DFT code, with the same PAW files. A threshold shift is the vacuum step of a blank, which is the same stack with a layer of HfO₂, less this stack's.", "check_against_measurements": "This method missed its check: for six elements, differences between mean shifts were 0.32 V off, where 0.25 was allowed and predicting no change gives 0.44. That supports a large change's direction, and not its size. The other quantities are unchecked. No measured shift was compared for Be. No measured shift was compared for Th.", "limits": "There is no silicon channel, gate metal or fixed charge, and the layer was put at the interface by hand. The potentials have no explicit long-range electrostatics. PET-MAD's energies favour large dipoles more than r²SCAN's do, so it probably exaggerates differences between layers. The slab's free faces can set its gap. The melt's height is fixed by an assumed volume for each oxide, which the added thickness mostly repeats.", "note": "This is one small glass. Its step scatters from glass to glass by 0.6 to 1.2 V, depending on the layer, so only the mean of many is a prediction. A state's shares are as the DFT code divides it among the atoms, and another division would give other shares.", "zero_of_the_shifts": "The blank only adds HfO₂ to HfO₂, which should shift nothing, yet its vacuum step lies 0.26 ± 0.05 V from that of the stack with no layer, for an unknown cause. So the zero of these shifts is unsure by about that much, and those from the blank were mostly more negative than the measured ones. This layer's mean shift is negative from the blank and positive from the stack with no layer, so the calculation doesn't show which way it moves a threshold.", "threshold_shift_of_all_cells_V": {"mean": -0.109, "standard_error": 0.065, "cells": 127, "mean_from_the_stack_with_no_layer": 0.157}, "r2SCAN": {"vacuum_step_hafnia_less_silica_eV": -1.735, "slab_gap_eV": 2.971, "highest_filled_state_shares": {"O": 0.92, "Si": 0.0, "Hf": 0.0, "Be": 0.07, "Th": 0.0}, "lowest_empty_state_shares": {"O": 0.39, "Si": 0.0, "Hf": 0.61, "Be": 0.0, "Th": 0.0}, "threshold_shift_V": -0.126, "largest_force_left_eV_per_angstrom": 0.112, "dopants": {"Be": {"effective_coordination_number": 2.93, "oxygen_bond_angstrom": 1.56, "share_of_its_oxygens_on_Si": 0.14, "share_of_its_oxygens_on_Hf": 0.79}, "Th": {"effective_coordination_number": 5.58, "oxygen_bond_angstrom": 2.325, "share_of_its_oxygens_on_Si": 0.18, "share_of_its_oxygens_on_Hf": 0.73}}, "Si_O_Si_bridges": 46, "oxygens_on_one_Si": 4, "O_O_bonds": 0}, "structure_from_the_learned_potentials": {"cell_angstrom": [10.5, 10.5, 28.0], "elements": "O O O O Si O Si O O O O O Si O O Si Si Si O Si Si O O O Si O Si O O Si O O O Si O O O O O Si Si O O Si O O O O O Si Si O O O O O O Si Si O Si O O O Si Si O O Si O O Si O Hf Hf O O O O O O O O O O O O Hf O O Hf Hf O O O Hf Hf O O Hf O Hf Hf O Hf Hf Hf Hf O O Hf O Hf O O O O O O O O O O Hf O O O O Hf Hf Hf Hf O O O O Hf O Hf O O Hf O O O O O Be O O Th O O O Be Be O O Th Be Be Be", "tags": "010011110010000101000110111100010010000011101100100010111111000110101101212112222211122112221222111211121121112222121111211121222112122222212111111111111111111111", "positions_angstrom": [[7.958, 3.794, 7.587], [6.074, 8.673, 10.055], [5.118, 6.359, 5.287], [9.864, 5.05, 6.036], [2.912, 9.638, 9.534], [0.87, 2.744, 9.798], [3.215, 4.456, 10.961], [4.588, 9.093, 12.513], [9.252, 0.925, 7.739], [0.346, 1.408, 5.606], [4.786, 4.453, 11.449], [6.62, 9.999, 7.601], [1.799, 3.466, 8.55], [5.679, 4.941, 7.376], [5.818, 0.955, 5.428], [10.417, 7.752, 13.432], [1.825, 1.175, 6.283], [5.948, 8.928, 11.686], [1.164, 7.209, 6.494], [4.845, 2.131, 5.979], [5.746, 4.946, 5.743], [6.469, 3.812, 9.625], [6.734, 2.494, 11.748], [1.703, 10.051, 6.289], [0.976, 1.279, 10.533], [6.8, 7.672, 12.263], [7.918, 6.605, 11.813], [7.306, 5.083, 11.896], [5.318, 7.782, 7.617], [0.31, 5.913, 7.068], [3.46, 8.271, 5.942], [2.544, 5.948, 10.878], [8.858, 8.914, 8.768], [5.643, 9.071, 8.55], [2.781, 8.554, 10.731], [2.117, 8.838, 8.367], [7.311, 4.863, 5.278], [4.976, 3.59, 5.227], [1.847, 2.175, 7.571], [2.095, 8.552, 6.769], [9.504, 7.508, 9.366], [10.194, 9.381, 13.319], [7.827, 0.773, 9.915], [9.296, 1.217, 6.109], [9.23, 6.902, 12.72], [3.124, 3.885, 9.406], [4.357, 10.012, 8.868], [9.771, 6.56, 8.094], [8.365, 6.814, 10.268], [6.4, 3.652, 8.06], [5.002, 7.804, 6.017], [8.697, 2.614, 5.533], [0.387, 7.561, 10.232], [8.28, 0.032, 5.56], [10.333, 0.243, 10.014], [8.857, 1.055, 12.364], [4.998, 7.699, 14.875], [9.024, 0.047, 9.071], [7.513, 1.086, 11.486], [1.337, 7.451, 12.672], [6.719, 10.214, 5.964], [3.318, 1.574, 5.705], [5.481, 2.404, 7.489], [0.873, 1.188, 12.23], [10.138, 0.514, 13.173], [8.514, 4.124, 6.091], [2.361, 0.56, 10.076], [6.064, 8.851, 5.339], [6.321, 3.977, 11.205], [6.642, 10.361, 12.031], [1.253, 4.799, 7.801], [1.763, 7.349, 11.1], [6.303, 2.436, 20.949], [9.019, 9.613, 18.608], [7.768, 2.433, 22.342], [7.643, 0.739, 19.079], [7.89, 3.934, 18.207], [1.05, 5.936, 20.953], [1.051, 9.44, 20.949], [1.053, 2.439, 20.959], [9.026, 9.449, 20.752], [3.814, 7.69, 22.708], [7.113, 6.34, 18.067], [2.542, 2.744, 16.756], [7.542, 2.417, 14.685], [6.62, 4.181, 22.771], [3.777, 9.45, 20.753], [1.103, 0.801, 16.719], [6.158, 4.454, 15.377], [3.813, 4.188, 22.719], [5.19, 7.684, 21.243], [7.773, 5.933, 22.341], [2.21, 5.912, 16.975], [1.376, 7.688, 22.761], [9.029, 2.437, 20.76], [5.184, 0.686, 21.241], [6.158, 4.498, 17.391], [4.997, 7.717, 19.092], [3.681, 4.779, 14.422], [10.434, 0.689, 21.244], [4.662, 9.632, 17.046], [3.662, 6.474, 15.458], [3.6, 9.456, 18.669], [6.626, 7.684, 22.767], [3.453, 5.999, 18.689], [6.314, 0.432, 17.43], [7.773, 9.438, 22.338], [3.742, 2.458, 18.498], [4.886, 0.671, 19.117], [0.014, 7.136, 14.948], [2.523, 5.936, 22.338], [6.3, 9.435, 20.953], [2.521, 2.437, 22.347], [9.06, 4.188, 22.715], [2.476, 4.182, 18.847], [1.369, 0.686, 22.77], [5.439, 2.461, 17.348], [2.452, 0.597, 18.22], [2.327, 7.855, 18.532], [10.471, 2.419, 17.145], [9.06, 0.685, 22.716], [0.095, 9.506, 17.052], [4.951, 4.285, 19.086], [8.95, 5.778, 18.642], [6.617, 0.686, 22.767], [6.025, 0.407, 15.352], [3.811, 0.689, 22.715], [1.372, 4.19, 22.773], [10.438, 7.689, 21.24], [8.955, 2.221, 18.575], [0.914, 7.616, 16.857], [10.437, 4.185, 21.247], [10.262, 0.674, 19.121], [9.027, 5.939, 20.755], [9.065, 7.69, 22.709], [3.78, 5.934, 20.755], [2.522, 9.441, 22.337], [3.778, 2.441, 20.761], [5.185, 4.182, 21.246], [9.836, 7.698, 18.961], [6.301, 5.932, 20.956], [1.07, 4.146, 17.325], [4.681, 5.94, 17.101], [8.738, 4.858, 15.084], [2.45, 8.149, 15.645], [8.312, 1.068, 16.818], [10.217, 5.86, 17.077], [7.619, 3.964, 14.872], [2.45, 3.566, 12.064], [7.204, 8.998, 17.88], [2.307, 2.92, 14.167], [2.259, 0.644, 15.107], [0.882, 4.342, 15.221], [10.242, 4.164, 19.1], [6.374, 7.71, 18.237], [4.967, 3.925, 14.581], [10.084, 1.163, 14.68], [4.731, 2.444, 14.257], [4.214, 9.703, 14.647], [8.662, 1.587, 15.357], [6.112, 1.802, 14.696], [10.074, 5.424, 15.285]]}, "structure_after_r2SCAN": {"cell_angstrom": [10.5, 10.5, 28.0], "elements": "O O O O Si O Si O O O O O Si O O Si Si Si O Si Si O O O Si O Si O O Si O O O Si O O O O O Si Si O O Si O O O O O Si Si O O O O O O Si Si O Si O O O Si Si O O Si O O Si O Hf Hf O O O O O O O O O O O O Hf O O Hf Hf O O O Hf Hf O O Hf O Hf Hf O Hf Hf Hf Hf O O Hf O Hf O O O O O O O O O O Hf O O O O Hf Hf Hf Hf O O O O Hf O Hf O O Hf O O O O O Be O O Th O O O Be Be O O Th Be Be Be", "tags": "010011110010000101000110111100010010000011101100100010111111000110101101212112222211122112221222111211121121112222121111211121222112122222212111111111111111111111", "positions_angstrom": [[7.958, 3.794, 7.587], [6.15, 8.696, 10.02], [5.118, 6.359, 5.287], [9.864, 5.05, 6.036], [2.906, 9.663, 9.521], [0.848, 2.774, 9.767], [3.242, 4.501, 10.864], [4.642, 9.36, 12.302], [9.252, 0.925, 7.739], [0.346, 1.408, 5.606], [4.796, 4.459, 11.394], [6.62, 9.999, 7.601], [1.799, 3.466, 8.55], [5.679, 4.941, 7.376], [5.818, 0.955, 5.428], [10.359, 7.807, 13.281], [1.825, 1.175, 6.283], [6.025, 8.927, 11.643], [1.164, 7.209, 6.494], [4.845, 2.131, 5.979], [5.746, 4.946, 5.743], [6.495, 3.762, 9.62], [6.624, 2.379, 11.712], [1.703, 10.051, 6.289], [0.982, 1.301, 10.47], [6.647, 7.529, 12.194], [7.848, 6.546, 11.752], [7.329, 4.986, 11.873], [5.318, 7.782, 7.617], [0.31, 5.913, 7.068], [3.46, 8.271, 5.942], [2.603, 6.008, 10.776], [8.858, 8.914, 8.768], [5.643, 9.071, 8.55], [2.718, 8.614, 10.739], [2.117, 8.838, 8.367], [7.311, 4.863, 5.278], [4.976, 3.59, 5.227], [1.847, 2.175, 7.571], [2.095, 8.552, 6.769], [9.463, 7.493, 9.354], [10.174, 9.435, 13.112], [7.812, 0.77, 9.874], [9.296, 1.217, 6.109], [9.162, 6.964, 12.601], [3.158, 3.896, 9.332], [4.357, 10.012, 8.868], [9.771, 6.56, 8.094], [8.299, 6.776, 10.21], [6.4, 3.652, 8.06], [5.002, 7.804, 6.017], [8.697, 2.614, 5.533], [0.35, 7.546, 10.208], [8.28, 0.032, 5.56], [10.342, 0.248, 9.988], [8.932, 1.248, 12.242], [4.84, 7.792, 14.568], [9.021, 0.04, 9.058], [7.547, 1.054, 11.453], [1.299, 7.407, 12.603], [6.719, 10.214, 5.964], [3.318, 1.574, 5.705], [5.481, 2.404, 7.489], [0.928, 1.213, 12.16], [10.153, 0.566, 13.038], [8.514, 4.124, 6.091], [2.372, 0.611, 10.004], [6.064, 8.851, 5.339], [6.31, 3.904, 11.188], [6.987, 10.179, 12.059], [1.253, 4.799, 7.801], [1.744, 7.358, 11.032], [6.253, 2.579, 20.649], [8.944, 9.773, 18.286], [7.717, 2.577, 22.042], [7.561, 0.895, 18.834], [7.836, 4.065, 17.882], [0.999, 6.08, 20.652], [1.0, 9.584, 20.649], [1.002, 2.582, 20.659], [8.975, 9.592, 20.451], [3.764, 7.833, 22.408], [7.047, 6.47, 17.747], [2.471, 2.864, 16.505], [7.537, 2.484, 14.524], [6.57, 4.325, 22.471], [3.727, 9.594, 20.453], [0.996, 0.915, 16.474], [6.137, 4.546, 15.053], [3.762, 4.331, 22.419], [5.14, 7.828, 20.942], [7.722, 6.076, 22.041], [2.134, 6.047, 16.75], [1.325, 7.832, 22.461], [8.978, 2.58, 20.46], [5.134, 0.83, 20.941], [6.102, 4.633, 17.062], [4.949, 7.837, 18.794], [3.631, 4.882, 14.165], [10.384, 0.832, 20.944], [4.6, 9.735, 16.781], [3.514, 6.589, 15.17], [3.512, 9.585, 18.393], [6.575, 7.827, 22.467], [3.423, 6.117, 18.398], [6.241, 0.536, 17.181], [7.722, 9.581, 22.038], [3.686, 2.585, 18.209], [4.824, 0.796, 18.829], [-0.074, 7.248, 14.802], [2.472, 6.08, 22.038], [6.249, 9.579, 20.652], [2.47, 2.581, 22.046], [9.01, 4.331, 22.415], [2.429, 4.302, 18.593], [1.318, 0.829, 22.47], [5.371, 2.59, 17.064], [2.384, 0.722, 17.964], [2.27, 7.977, 18.311], [10.382, 2.559, 16.863], [9.009, 0.829, 22.416], [0.03, 9.632, 16.8], [4.912, 4.435, 18.782], [8.866, 5.903, 18.355], [6.567, 0.83, 22.467], [5.978, 0.522, 15.125], [3.76, 0.832, 22.415], [1.321, 4.333, 22.473], [10.387, 7.832, 20.939], [8.882, 2.362, 18.311], [0.826, 7.736, 16.668], [10.386, 4.329, 20.947], [10.207, 0.822, 18.828], [8.977, 6.082, 20.455], [9.014, 7.833, 22.408], [3.729, 6.077, 20.455], [2.471, 9.584, 22.036], [3.727, 2.584, 20.46], [5.134, 4.326, 20.946], [9.782, 7.831, 18.641], [6.251, 6.075, 20.656], [1.01, 4.266, 17.087], [4.612, 6.054, 16.771], [8.716, 4.949, 14.817], [2.349, 8.302, 15.441], [8.307, 1.049, 16.612], [10.147, 5.946, 16.833], [7.613, 4.046, 14.612], [2.398, 3.613, 11.889], [7.125, 9.122, 17.626], [2.271, 3.014, 13.986], [2.21, 0.747, 14.9], [0.862, 4.502, 14.994], [10.172, 4.291, 18.83], [6.294, 7.829, 17.917], [4.921, 4.04, 14.28], [10.063, 1.177, 14.555], [4.692, 2.546, 14.021], [4.124, 9.837, 14.453], [8.632, 1.62, 15.177], [6.077, 1.918, 14.483], [10.033, 5.526, 15.077]]}, "run_times": ["melt and quench of 2 cells with the learned potential PET-MAD, 64 runs (162 atoms): 2,350 to 7,315 s each on 4 vCPUs (AMD EPYC, Intel Xeon).", "r²SCAN relaxation, 128 runs (162 atoms): 141 to 1,270 s each on 16 vCPUs (AMD EPYC, Intel Xeon).", "HSE06 single point, 4 runs (162 atoms): 645 to 1,052 s each on 16 vCPUs (AMD EPYC, Intel Xeon)."]}